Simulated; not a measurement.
{"formula": "LiYb2Fe2N3", "space_group": "C2/c", "property": "Bader charges", "method": {"name": "r²SCAN, with Bader's analysis of the density", "program": "our DFT code", "known_error": "In our tests on over 100 crystals, our DFT code's and VASP's mean charges of an element differed by 0.01 e in the median, and by about 0.3 e at most, in perchlorates, where our DFT code's match a calculation with all the electrons."}, "notes": ["Sites are numbered by element in the order of the structure's list, and are given only where an element's atoms differ by 0.05 e or more.", "A Bader charge is not an oxidation state: in a salt it's usually smaller, and in an alloy it also counts how the atoms share the space.", "Our own script averages the atoms' charges, and gives any maximum of the density on a bond between two like atoms of a non-metal or metalloid to those atoms.", "Electrons between the atoms, as in an electride, count as an atom's unless the density has a maximum there.", "The values leave out spin–orbit coupling.", "The remaining notes are on the crystal's structure and ground state.", "r²SCAN binds trivalent Yb too weakly, by about 0.6 eV for each Yb atom beyond its usual error, and divalent YbCl₂ by 0.4, in our tests against measurement.", "r²SCAN can give a metal moments that are too large, or that the real one lacks, and can choose the wrong order."], "caution": "The crystal's structure or ground state is in some doubt; see the notes after the results.", "values": {"mean_charges_e": {"Li": 0.84, "Yb": 1.56, "Fe": 0.5, "N": -1.65}, "charges_of_unlike_sites_e": {"N1": -1.62, "N2": -1.67}, "mean_basin_volumes_Å3": {"Li": 3.1, "Yb": 15.0, "Fe": 14.3, "N": 13.7}}, "structure": {"cell": {"a": 6.191, "b": 10.727, "c": 6.204, "beta": 94.3}, "sites": [["Li", "4e", 0, 0.1858, 0.25], ["Yb", "8f", 0.2422, 0.0651, 0.9055], ["Fe", "8f", 0.1242, 0.2985, 0.606], ["N", "4e", 0, 0.5701, 0.25], ["N", "8f", 0.1369, 0.1284, 0.5333]], "relaxed_in": "r²SCAN", "starting_structure": "a guess, made by putting other elements into another crystal's structure, and relaxing or resizing it with learned potentials"}, "ground_state": {"method": "r²SCAN", "program": "our DFT code", "energy_above_hull_meV_per_atom": 84, "magnetic_order": "antiferromagnetic"}, "notes_on_the_results": {"notes": ["The remaining notes are on the crystal's structure and ground state.", "r²SCAN puts ytterbium's filled 4f states too high, which often closes a gap. In that functional the crystal's electrons nearly fill whole bands, so the real one may well be a semiconductor.", "Spin–orbit coupling takes the ground state's density of states at the Fermi level from 0.20 to 1.21 per eV per atom. So large a change may come from a sharp peak, and is then unreliable."]}, "run_times": {"this_property": ["Our DFT code, r²SCAN single point with Bader charges (16 atoms, 8×8×8 k-mesh, spin-polarised): 3.2 min on 16 vCPUs (AMD EPYC)."]}}